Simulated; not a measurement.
{"formula": "SrCaAgSi3", "space_group": "Fmmm", "property": "electric field gradients and quadrupole couplings", "method": {"name": "r²SCAN", "program": "dft", "known_error": "In our tests on 74 crystals, 83 quadrupole couplings of various elements lay typically 10% from the measured ones, and within 25% four times in five, though small ones can be far off."}, "notes": ["The gradients are for atoms at rest. Vzz is the tensor's principal value of largest size. A coupling is the size of eQVzz/h, for the isotope's tabulated quadrupole moment Q (Stone, IAEA, INDC(NDS)-0833, 2021). A site's number counts its element's sites in the structure's order."], "caution": "Some of these results are doubtful; see the notes after them.", "values": {"sites": {"Sr": {"Vzz_1e21_V_per_m2": -0.44, "asymmetry": 0.4, "isotope": "87Sr", "quadrupole_coupling_size_MHz": 3.28, "highest_NQR_line_MHz": 0.539}, "Ca": {"Vzz_1e21_V_per_m2": -0.16, "asymmetry": 0.71, "Vzz_axis": "along c", "isotope": "43Ca", "quadrupole_coupling_size_MHz": 0.156, "highest_NQR_line_MHz": 0.032}, "Ag": {"Vzz_1e21_V_per_m2": 15.0, "asymmetry": 0.14}, "Si1": {"Vzz_1e21_V_per_m2": 1.4, "asymmetry": 0.34}, "Si2": {"Vzz_1e21_V_per_m2": -1.37, "asymmetry": 0.45}}}, "structure": {"cell": {"a": 8.377, "b": 8.966, "c": 14.529}, "sites": [["Sr", "8f", 0.25, 0.25, 0.25], ["Ca", "8h", 0, 0.2452, 0], ["Ag", "8i", 0, 0, 0.3353], ["Si", "8i", 0, 0, 0.1603], ["Si", "16n", 0.2438, 0, 0.0798]], "relaxed_in": "r²SCAN", "starting_structure": "a calculated one from the Open Quantum Materials Database"}, "ground_state": {"method": "r²SCAN", "program": "dft", "energy_above_hull_meV_per_atom": 9, "magnetic_order": "none"}, "notes_on_the_results": {"notes": ["At Ca, a coarser mesh of k-points changes the gradient by 7%.", "At Sr, Ag, Si1 and Si2, a coarser mesh of k-points may change the gradient by up to a quarter, or by 0.04 × 10²¹ V/m² where it is small."]}, "run_times": {"this_property": ["r²SCAN single point with electric field gradients, 2 runs (12 atoms): 7 s (720 k-points) and 8 s (360 k-points) on 16 vCPUs (AMD EPYC)."]}}